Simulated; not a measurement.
{"formula": "Li8N2Se", "space_group": "I4_1md", "property": "point defect", "of": {"defect": "Se vacancy"}, "method": {"name": "HSE06 supercell at one k-point, with the atoms held where r²SCAN left them after a search in PBEsol, and corrected for its size", "program": "VASP 6.6.1, with our DFT code for the band gap and the permittivities, and pydefect 0.10.1 for the correction", "known_error": "Seven anion vacancies' levels were 0.5 eV from measured ones on average."}, "notes": ["Charges from +2 to 0 were calculated, in a supercell of 88 atoms whose images lie 9.9 Å apart. There, at one mean-value k-point, away from Γ, VASP relaxed five defect structures with PBEsol, and then, with r²SCAN, the best at each charge that the defect held. A relaxation stops, often at its first step in the second functional, once it is predicted to gain under 4 meV more in the first or 8 meV in the second, and that gain is counted. One that runs out of steps may have up to 50 meV left. The size correction (after Kumagai and Oba) uses a static permittivity of 18.5 to 18.6 by axis.", "The remaining notes are on the crystal's structure and ground state.", "The gap in r²SCAN is typically 20 to 30% too narrow, by our tests."], "caution": "Some of these results are doubtful; see the notes after them.", "values": {"host_band_gap_eV": 3.0, "stable_charges": [2, 1, 0], "further_charges_may_be_stable": true, "transition_levels": [{"charges": "+2/+1", "above_valence_band_eV": 0.93, "below_conduction_band_eV": 2.08}, {"charges": "+1/0", "above_valence_band_eV": 1.53, "below_conduction_band_eV": 1.47}]}, "structure": {"cell": {"a": 7.02, "c": 9.897}, "sites": [["Li", "4a", 0, 0, 0], ["Li", "4a", 0, 0, 0.4229], ["Li", "8b", 0, 0.1533, 0.1935], ["Li", "16c", 0.1881, 0.2353, 0.5584], ["N", "8b", 0, 0.2685, 0.3841], ["Se", "4a", 0, 0, 0.7349]], "relaxed_in": "r²SCAN", "starting_structure": "a calculated one from the Materials Project"}, "ground_state": {"method": "r²SCAN", "program": "our DFT code", "energy_above_hull_meV_per_atom": 0, "magnetic_order": "none"}, "notes_on_the_results": {"notes": ["VASP then ran HSE06 on three of the defect's structures and on the perfect cell, with the atoms held. Those are the states that were stable in r²SCAN or might become so, and the hybrid hasn't tested any other charge. The valence-band top is the perfect cell's highest level, moved by r²SCAN's step from its k-point to the true top, and the gap of 3.0 eV is HSE06's by our DFT code.", "As the Fermi level rises through the gap, the defect's charge goes from +2 to +1, then 0. (+2/+1) lies 0.93 eV above the valence-band top and 2.08 eV below the conduction-band bottom. (+1/0) lies 1.53 eV above the valence-band top and 1.47 eV below the conduction-band bottom. No negative state was found to be stable in the gap.", "Counting from the valence-band top, the study from r²SCAN's energies, in the same gap, has (+2/+1) at 0.98 eV; (+1/0) at 1.63 eV.", "At a charge of +2, its 12 nearest Li (at first 2.62 to 3.19 Å away) move about 0.15 Å outwards. At a charge of +1, with one unpaired electron, its 12 nearest Li (at first 2.62 to 3.19 Å away) move about 0.1 Å outwards. At a charge of 0, its 12 nearest Li (at first 2.62 to 3.19 Å away) move by under 0.05 Å on average.", "No run was made at a negative charge, since the search stops where PBEsol shows no level of the defect's own for more electrons, so such a state isn't ruled out.", "HSE06 often makes so wide a gap too narrow, by a few tenths of an eV or, in the widest, by over 2 eV, so levels may lie further from one edge or both than is given, and one just inside the true gap may be missed."]}, "run_times": {"this_property": ["Our DFT code, r²SCAN single point (22 atoms, 75 k-points): 10 s on 4 vCPUs (Intel Xeon).", "Our DFT code, HSE06 single point with band energies (22 atoms, 75 k-points, bands at 4 k-points): 1.8 min on 16 vCPUs (Intel Xeon).", "Our DFT code, r²SCAN single point with band energies (22 atoms, 75 k-points, bands at 4 k-points): 12 s on 4 vCPUs (Intel Xeon).", "Our DFT code, r²SCAN DFPT Γ-point phonons, permittivity and Born charges with their ground state (22 atoms, 75 k-points, further k-points of its own for the field's response): 41 s on 16 vCPUs (AMD EPYC).", "pydefect, finite-size charge corrections, 7 runs: 2 to 3 s each on 4 vCPUs (AMD EPYC), summing to 18 s.", "Its runs, timed or not, include those on the perfect crystal, and the semilocal search for the defect's structures."]}}